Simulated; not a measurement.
{"formula": "BiTeSe", "space_group": "C2/m", "property": "quasiparticle band gap", "method": {"name": "G₀W₀ from r²SCAN, without phonons or spin–orbit coupling", "program": "dft", "known_error": "In our tests on nine simple compounds of Tl, Pb or Bi, G₀W₀ from r²SCAN was 0.7 eV too wide on average without spin–orbit coupling."}, "notes": ["Spin–orbit coupling on Bi and Te can narrow the gap by tenths of an eV or more where their p or d states form a band edge, above all a degenerate one.", "The DFT code gives the quasiparticle levels, and our own scripts extrapolate them in plane waves and k-points and interpolate them onto a denser mesh of k-points.", "Coordinates of k are in the reciprocal axes of the conventional cell.", "The remaining notes are on the crystal's structure and ground state.", "The ground state's two gaps alone don't show whether spin–orbit coupling has inverted the bands."], "caution": "Some of these results are doubtful; see the notes after them.", "values": {"band_gap_eV": 0.7, "gap_type": "indirect", "valence_top_at": "near k = (0, 0.29, 0.5)", "conduction_bottom_at": "zone-boundary point k = (0, 0, 0.5)", "least_direct_gap_eV": 0.79, "least_direct_gap_at": "zone-boundary point k = (1, 0, −0.5)", "numerical_error_eV": 0.05, "quasiparticle_weight_at_valence_top": 0.75, "quasiparticle_weight_at_conduction_bottom": 0.75, "gap_between_the_same_states_in_r²SCAN_eV": 0.39, "gap_between_the_same_states_with_bare_exchange_eV": 4.1, "band_gap_with_spin_orbit_eV": null}, "structure": {"cell": {"a": 15.95, "b": 4.333, "c": 5.95, "beta": 106.44}, "sites": [["Bi", "4i", 0.1621, 0, 0.2492], ["Te", "4i", 0.4809, 0, 0.7525], ["Se", "4i", 0.2086, 0, 0.7227]], "relaxed_in": "r²SCAN+rVV10", "starting_structure": "a calculated one from the Alexandria database"}, "ground_state": {"method": "r²SCAN+rVV10", "program": "dft", "energy_above_hull_meV_per_atom": 52, "band_gap_eV": 0.37, "band_gap_with_spin_orbit_eV": 0.22, "magnetic_order": "none"}, "notes_on_the_results": {"notes": ["G₀W₀ starts from r²SCAN without rVV10, whose gap on this structure is 0.39 eV.", "On 256 k-points, with the screening and the empty bands cut off at 100 eV, G₀W₀'s gap is an unconverged 0.65 eV. Extrapolating the mesh, from 72 and 256 points, changes that by 0.00 eV. Extrapolating the basis, by runs with harder PAW files and cutoffs of up to 260 eV on a coarser mesh, and by a remainder that is fitted to higher cutoffs in small cells, changes it by +0.05 eV. An edge lies between the mesh's points, where the correction is interpolated. The numerical error is about ±0.05 eV, mostly from the basis.", "The gap with spin–orbit coupling isn't given as a value. The coupling leaves r²SCAN with a least direct gap of 0.27 eV, too narrow to rule out an inversion of the bands. Adding its shifts all the same would leave 0.50 eV, which may be far out. If the bands are inverted, the shifts go to the wrong states, and that figure is too wide by about twice r²SCAN's inverted gap."]}, "run_times": {"this_property": ["G₀W₀@r²SCAN quasiparticle energies with their ground state, 3 runs (6 atoms): from 14 s (36 k-points, 495 bands, 100 eV screening cutoff) to 63 s (2×2×2 k-mesh, 1,932 bands, 260 eV screening cutoff) on 16 vCPUs (AMD EPYC), summing to 1.7 min.", "G₀W₀@r²SCAN quasiparticle energies with their ground state, 3 runs (6 atoms, 2×2×2 k-mesh): from 18 s (495 bands, 100 eV screening cutoff) to 63 s (1,004 bands, 165 eV screening cutoff) on 4 vCPUs (AMD EPYC), summing to 1.9 min.", "G₀W₀@r²SCAN quasiparticle energies with their ground state (6 atoms, 256 k-points, 495 bands, 100 eV screening cutoff): 68 s on 60 vCPUs (AMD EPYC).", "r²SCAN+rVV10 single point with band energies, 2 runs (6 atoms, 120 k-points): 7 s (bands at 27 k-points) and 8 s (bands at 1 k-point) on 4 vCPUs.", "r²SCAN+rVV10 single point with band energies (6 atoms, 120 k-points, bands at 49 k-points): 7 s on 16 vCPUs (Intel Xeon).", "r²SCAN single point, 2 runs (6 atoms): 4 s (48 k-points) and 12 s (200 k-points) on 4 vCPUs (AMD EPYC).", "r²SCAN single point with band energies (6 atoms, 120 k-points, bands at 184 k-points): 9 s on 16 vCPUs (AMD EPYC).", "r²SCAN single point with band energies, 4 runs (6 atoms, 120 k-points): from 11 s (bands at 30 k-points) to 15 s (bands at 71 k-points) on 4 vCPUs (AMD EPYC), summing to 52 s.", "r²SCAN+SOC single point with band energies (6 atoms, 80 k-points, with a search for the band edges over many further k-points): 25 s on 4 vCPUs (AMD EPYC 9R45).", "r²SCAN+SOC single point with band energies (6 atoms, 80 k-points, bands at 9 k-points): 6 s on 16 vCPUs (AMD EPYC).", "r²SCAN single point with band energies, 2 runs (6 atoms): 7 s (120 k-points, bands at 1 k-point) and 15 s (80 k-points, bands at 9 k-points) on 4 vCPUs.", "Together these used 1.9 vCPU-hours."]}}